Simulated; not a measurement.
{"formula": "Hg2(AsO4)F", "space_group": "C2/c", "property": "point defect", "of": {"defect": "Co on Hg's site", "site": ["Hg", "8f", 0.1518, 0.3871, 0.8414]}, "method": {"name": "r²SCAN supercell at one k-point, searched from several starting structures in PBEsol, corrected for its size, and set against HSE06's band edges", "program": "VASP 6.6.1, with our DFT code for the band edges and the permittivity, and pydefect 0.10.1 for the correction", "known_error": "Twenty-nine levels of Ti to Cu, nearly all in tetrahedral semiconductors, were 0.2 eV from measured ones on average, but both in gaps of over 3.5 eV were 0.8 too high; formation energies were 0.5 eV off for Schottky and Frenkel pairs, nearly all in halides, and a like calculation of neutral oxygen vacancies was 0.8 eV off."}, "notes": ["Charges from +3 to −1 were calculated, in a supercell of 96 atoms whose images lie 11.8 Å apart. There, at one mean-value k-point, away from Γ, VASP relaxed 26 defect structures with PBEsol, and then, with r²SCAN, the best at each charge that the defect held. A relaxation stops, often at its first step in the second functional, once it is predicted to gain under 4 meV more in the first or 8 meV in the second, and that gain is counted. One that runs out of steps may have up to 50 meV left. The size correction (after Kumagai and Oba) uses a static permittivity of 10.7 to 15.9 by axis.", "Only the nearest neighbours are listed, so longer bonds may be left out.", "The remaining notes are on the crystal's structure and ground state.", "The gap in r²SCAN is typically 20 to 30% too narrow, by our tests."], "caution": "Some of these results are doubtful; see the notes after them.", "values": {"host_band_gap_eV": 2.21, "stable_charges": [1, 0], "transition_levels": [{"charges": "+1/0", "above_valence_band_eV": 1.39, "below_conduction_band_eV": 0.82}], "formation_energy_with_fermi_level_at_valence_band_top_eV": {"+2": -0.94, "+1": -1.01, "0": 0.38}, "formation_energy_with_fermi_level_in_mid_gap_eV": 0.09, "growth_for_these_energies": {"chemical_potentials_from_elements_at_0_K_eV": {"Co": -2.42, "Hg": -0.44}, "in_equilibrium_with": ["solid Hg₃(AsO₄)₂ from the Materials Project", "solid Co₂O₃ (structure by analogy)", "solid HgF from the Materials Project", "solid HgAs₂O₆ from the Materials Project"]}, "unpaired_electrons": {"+1": 4, "0": 3}, "capture_of_a_carrier": {"charge_before": 0, "captures": "hole", "zero_phonon_line_eV": 1.39, "relaxation_energy_eV": 0.66, "mean_phonon_energy_meV": 58, "huang_rhys_factor": 11.4, "classical_barrier_to_nonradiative_capture_eV": 0.2, "emission_peak_if_radiative_eV": 0.73, "emission_width_at_300_K_eV": 0.51}}, "structure": {"cell": {"a": 14.915, "b": 6.748, "c": 11.815, "beta": 124.04}, "sites": [["Hg", "8f", 0.0527, 0.2473, 0.4868], ["Hg", "8f", 0.1518, 0.3871, 0.8414], ["As", "8f", 0.1777, 0.1076, 0.3053], ["O", "8f", 0.0852, 0.0593, 0.1381], ["O", "8f", 0.1358, 0.2995, 0.3575], ["O", "8f", 0.1878, 0.0847, 0.904], ["O", "8f", 0.2034, 0.3414, 0.6752], ["F", "8f", 0.0124, 0.4147, 0.8913]], "relaxed_in": "r²SCAN", "starting_structure": "a guess, made by putting other elements into another crystal's structure, and relaxing or resizing it with learned potentials"}, "ground_state": {"method": "r²SCAN", "program": "our DFT code", "energy_above_hull_meV_per_atom": 0, "magnetic_order": "none"}, "notes_on_the_results": {"notes": ["Aligned by the mean electrostatic potential, HSE06's valence-band top lies 0.70 eV below r²SCAN's, and its conduction-band bottom 0.39 eV above r²SCAN's, whose gap is 1.11 eV with the supercell's settings. These values leave out spin–orbit coupling, which narrows the ground state's gap by 0.05 eV. Unless it is said below, a deep level stays put while those edges move, so its depth changes by that edge's shift.", "At a charge of +1, with four unpaired electrons and 79% of the atoms' spin on one Co, it has 4 O at 1.85 to 2.55 Å and 2 F at 1.93 Å, where Hg had 4 O at 2.13 to 2.60 Å and 2 F at 2.46 Å, and lies 0.3 Å off the site. At a charge of 0, with three unpaired electrons and 92% of the atoms' spin on one Co, it has 4 O at 1.94 to 2.43 Å and 2 F at 2.00 to 2.03 Å, where Hg had 4 O at 2.13 to 2.60 Å and 2 F at 2.46 Å.", "By these energies the crystal can't form from F₂ and O₂ at 1000 K and 1 bar (−1.09 eV for F and −1.10 eV for O), so the growth that needs the least of those gases is taken, whether or not it is the best.", "At a charge of 0 the defect can capture a hole from the valence-band top, which frees 1.39 eV. The atoms then move, by 3.5 amu^½ Å in mass-weighted distance, and give 0.66 eV to phonons, so the emission peaks at 0.73 eV. Of that relaxation, 0.28 eV is the correction for the cell's size, mostly for the ions' polarisation beyond it. The motion and its forces are only those within the cell. By the forces that set off that motion, the phonons' mean energy is 58 meV, and so the Huang–Rhys factor is 11. That makes the band 0.46 eV wide at half its height in the cold, and 0.51 eV at 300 K. The two states' parabolas cross 0.20 eV up, which is the classical barrier to capture without light. Any error in HSE06's gap passes into these energies. Stiff modes rule the phonons' mean energy, so the Huang–Rhys factor is a lower bound. This isn't the light of a transition within Co's own d or f shells, which wasn't calculated. In our tests in GaN, this method's emission peaks were 0.15 to 0.9 eV too low.", "It didn't settle on every site, so a lower one may have been missed. Where Co has a partly filled d or f shell, its levels are less sure, since r²SCAN misplaces such a shell.", "With the Fermi level less than 1.01 eV above the valence-band top its energy is below zero, so it would form until it had pushed the Fermi level back."]}, "run_times": {"this_property": ["Our DFT code, r²SCAN single point (32 atoms, 24 k-points): 27 s on 4 vCPUs (Intel Xeon).", "Our DFT code, r²SCAN single point (32 atoms, 72 k-points): 18 s on 16 vCPUs (Intel Xeon).", "Our DFT code, HSE06 single point with band energies (32 atoms, 45 k-points, bands at 1 k-point): 8.7 min on 32 vCPUs (Intel Xeon).", "Our DFT code, r²SCAN single point with band energies (32 atoms, 45 k-points, bands at 4 k-points): 13 s on 16 vCPUs (AMD EPYC).", "Our DFT code, r²SCAN DFPT Γ-point phonons, permittivity and Born charges with their ground state (32 atoms, 60 k-points, further k-points of its own for the field's response): 14 min on 16 vCPUs (Intel Xeon).", "pydefect, finite-size charge corrections, 28 runs: 2 to 4 s each on 4 vCPUs, summing to 70 s.", "Its runs, timed or not, include those on the perfect crystal, and any on an element, but not those behind its hull of competing phases."]}}